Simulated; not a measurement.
{"formula": "Bi3PSe3", "space_group": "P2_1/m", "property": "band gap", "method": {"name": "HSE06, without phonons or spin–orbit coupling, but for the values that name the coupling", "program": "dft", "known_error": "In our tests on 56 compounds of Tl, Pb or Bi, HSE06 without spin–orbit coupling missed the measured gap by 0.5 eV on average, and was usually too wide."}, "notes": ["HSE06's band edges were sought on its k-mesh, at points where the ground state's bands lie at or near their edges, and where its own levels pointed to a narrower gap. So a place that symmetry doesn't fix is usually taken from those bands, and is only rough.", "The change that spin–orbit coupling makes to the gap is from HSE06 made self-consistent with it.", "The gap with the coupling is the one to compare with measurement.", "In our tests on 16 gaps under 4 eV, HSE06 with the coupling was 0.2 eV narrower than measured on average, and it can be 1 eV narrower in an ionic crystal.", "Coordinates of k are in the reciprocal axes of the conventional cell.", "The remaining notes are on the crystal's structure and ground state.", "The ground state's two gaps alone don't show whether spin–orbit coupling has inverted the bands."], "caution": "Some of these results are doubtful; see the notes after them.", "structure": {"cell": {"a": 8.315, "b": 4.148, "c": 11.948, "beta": 98.57}, "sites": [["Bi", "2e", 0.083, 0.25, 0.356], ["Bi", "2e", 0.232, 0.25, 0.8878], ["Bi", "2e", 0.5999, 0.25, 0.3575], ["P", "2e", 0.18, 0.25, 0.6546], ["Se", "2e", 0.03, 0.25, 0.1307], ["Se", "2e", 0.5267, 0.25, 0.1263], ["Se", "2e", 0.6774, 0.25, 0.6215]], "relaxed_in": "r²SCAN+rVV10", "starting_structure": "a calculated one from the Alexandria database"}, "values": {"band_gap_eV": 0.85, "gap_type": "indirect, but nearly direct", "valence_top_at": "near k = (0.11, 0, −0.22)", "conduction_bottom_at": "near k = (0.08, 0.01, −0.14)", "least_direct_gap_eV": 0.86, "least_direct_gap_at": "near k = (0.08, 0, −0.16)", "band_gap_with_spin_orbit_eV": 0.21, "gap_type_with_spin_orbit": "direct, or nearly so", "least_direct_gap_with_spin_orbit_eV": 0.21}, "ground_state": {"method": "r²SCAN+rVV10", "program": "dft", "energy_above_hull_meV_per_atom": 69, "band_gap_eV": 0.71, "band_gap_with_spin_orbit_eV": 0.13, "magnetic_order": "none"}, "notes_on_the_results": {"notes": ["At their nearest, the two edges' k-points lie 0.05 Å⁻¹ apart.", "In so narrow a gap the coupling may have inverted the bands, which this calculation doesn't check.", "The remaining notes are on the crystal's structure and ground state.", "The crystal's relaxation moved far from the starting structure."]}, "run_times": {"this_property": ["HSE06 single point with band energies (14 atoms, 48 k-points, bands at 10 k-points): 37 s on 32 vCPUs (AMD EPYC).", "HSE06 single point with band energies, 2 runs (14 atoms): 30 s (12 k-points, bands at 11 k-points) and 59 s (30 k-points, bands at 10 k-points) on 16 vCPUs.", "HSE06+SOC single point with band energies, 5 runs (14 atoms, 30 k-points): from 2.6 min (bands at 1 k-point) to 4.7 min (bands at 13 k-points) on 32 vCPUs (AMD EPYC), summing to 20 min.", "Together these used 11 vCPU-hours."]}}